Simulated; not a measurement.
{"formula": "CuCoF7", "space_group": "Imma", "property": "Bader charges", "method": {"name": "r²SCAN+U (U = 2.3 eV on Co), with Bader's analysis of the density", "program": "our DFT code", "known_error": "In our tests on over 100 crystals, our DFT code's and VASP's mean charges of an element differed by 0.01 e in the median, and by about 0.3 e at most, in perchlorates, where our DFT code's match a calculation with all the electrons."}, "notes": ["Sites are numbered by element in the order of the structure's list, and are given only where an element's atoms differ by 0.05 e or more.", "A Bader charge is not an oxidation state: in a salt it's usually smaller, and in an alloy it also counts how the atoms share the space.", "Our own script averages the atoms' charges, and gives any maximum of the density on a bond between two like atoms of a non-metal or metalloid to those atoms.", "The remaining notes are on the crystal's structure and ground state.", "r²SCAN+U can choose the wrong magnetic order, or give one to a crystal that really has none."], "caution": "The crystal's structure or ground state is in some doubt; see the notes after the results.", "values": {"mean_charges_e": {"Cu": 1.79, "Co": 2.07, "F": -0.55}, "charges_of_unlike_sites_e": {"F1": -0.6, "F2": -0.42, "F3": -0.6}, "mean_basin_volumes_Å3": {"Cu": 6.9, "Co": 6.5, "F": 13.7}}, "structure": {"cell": {"a": 7.092, "b": 10.502, "c": 6.212}, "sites": [["Cu", "4c", 0.25, 0.25, 0.25], ["Co", "4a", 0, 0, 0], ["F", "4e", 0, 0.25, 0.3501], ["F", "8h", 0, 0.0356, 0.7363], ["F", "16j", 0.1943, 0.1245, 0.0434]], "relaxed_in": "r²SCAN+U (U = 2.3 eV on Co)", "starting_structure": "a guess, made by putting other elements into another crystal's structure, and relaxing or resizing it with learned potentials"}, "ground_state": {"method": "r²SCAN+U", "program": "our DFT code", "energy_above_hull_meV_per_atom": 21, "magnetic_order": "antiferromagnetic"}, "notes_on_the_results": {"notes": ["The basins leave out 6% of the cell, where the density is under 0.001 electrons per bohr³.", "The remaining notes are on the crystal's structure and ground state.", "In its magnetic order, a distortion strains the crystal by up to 0.7% and shifts atoms by up to 0.02 Å, which is averaged out in the structure that is given.", "The crystal has moments on Cu, which has no U, and in our tests on such compounds the gap in r²SCAN+U was typically a third of HSE06's."]}, "run_times": {"this_property": ["Our DFT code, r²SCAN+U single point with Bader charges (18 atoms, 192 k-points, spin-polarised): 2.0 min on 16 vCPUs (AMD EPYC)."]}}